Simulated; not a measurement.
{"formula": "ScHfCuZn", "space_group": "F-43m", "property": "magnetic ground state among collinear orders", "method": {"name": "r²SCAN", "program": "dft", "known_error": "On metals with no moment on V to Ni or in an f shell in our tests, it told rightly whether a magnet has a net moment or is an antiferromagnet in 4 of 7, gave moments to 7 of 18 that have no magnetic order, and made weak magnets' moments several times too large. Its competing phases and elements may have used any of our builds. Put on one zero, their energies agreed within 0.13 meV per atom in nine of ten, but about one magnetic run in fifty ended in another state."}, "notes": ["The moments are spins alone, and a site's is that within a sphere whose radius is about 0.4 of its atom's shortest bond.", "The values with spin–orbit coupling rest on a further run, with no atom moved and the spins started along c. All the others leave it out.", "The polarisation is averaged over about 0.1 eV."], "caution": "Some of these results are doubtful; see the notes after them.", "values": {"magnetic_order": "ferromagnetic", "kind_of_order_is_decided_in_this_method": true, "net_moment_μB_per_formula_unit": 0.82, "magnetisation_T": 0.14, "site_moments_μB": {"Sc": 0.22, "Hf": 0.22, "Cu": 0.06}, "spin_polarisation_at_fermi_level_percent": 36, "with_spin_orbit": {"sizes_of_spin_moments_μB": {"Sc": 0.21, "Hf": 0.21}, "net_spin_moment_μB_per_formula_unit": 0.79}, "without_it_on_the_same_k_points": {"sizes_of_spin_moments_μB": {"Sc": 0.21, "Hf": 0.21}, "net_spin_moment_μB_per_formula_unit": 0.81}, "list_of_orders": [{"order": "parallel spins", "energy_meV_per_magnetic_atom": 0}, {"order": "no moments", "energy_meV_per_magnetic_atom": 10.7}]}, "structure": {"cell": {"a": 6.535}, "sites": [["Sc", "4a", 0, 0, 0], ["Hf", "4b", 0.5, 0.5, 0.5], ["Cu", "4c", 0.25, 0.25, 0.25], ["Zn", "4d", 0.75, 0.75, 0.75]], "relaxed_in": "r²SCAN", "starting_structure": "a calculated one from the Alexandria database"}, "ground_state": {"method": "r²SCAN", "program": "dft", "energy_above_hull_meV_per_atom": 88}, "notes_on_the_results": {"notes": ["By their coarse meshes of k-points, the list's energies can be several meV off.", "DFT often gives a metal weak moments that the real one lacks, so this one's may not be real.", "This is the lowest state found from eight collinear starts. The list's distances and energies, per Sc or Hf atom, are from rougher runs with fewer k-points, on the structure relaxed from parallel spins. With the two compared states relaxed and with the full k-points, the best other state lies 13.6 meV per Sc or Hf atom higher."]}}